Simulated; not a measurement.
{"formula": "ScRhPdGa", "space_group": "I-4m2", "property": "optical response and colour of a metal", "method": {"name": "r²SCAN", "program": "dft", "known_error": "In our tests on 21 metals, its reflectance near 633 nm missed the measured one by 4 percentage points in the median, but by 19 to 28 in copper, TiN and AuAl₂, and in an earlier test by 38 in VN."}, "notes": ["The spectrum is that of independent particles, without local fields or spin–orbit coupling. The free electrons' damping isn't calculated, but taken as 0.1 eV. The transitions between bands are smeared by 0.1 eV, and their lifetimes, which would smooth peaks and dips, are left out.", "A reflectance is a flat surface's at normal incidence, and the colour is that of its mirror reflection in daylight. They and ε are means over polarisations. The film is free-standing and has that mean ε, and the sunlight is AM1.5G. The sphere is far smaller than the wavelength, and a value for a range is a mean over photon energy.", "The lowest plasmon is taken as the first energy at which ε₁ rises through zero with an ε₂ under 2, or under 5 if that zero is sharp. The strongest peak of energy loss can lie far higher. Over 8 eV ε₁ often grazes zero, so the plasmon can be many eV wide, and another zero could have counted. Its energy hasn't been tested against measurement."], "structure": {"cell": {"a": 4.189, "c": 6.98}, "sites": [["Sc", "2a", 0, 0, 0], ["Rh", "2c", 0, 0.5, 0.25], ["Pd", "2d", 0, 0.5, 0.75], ["Ga", "2b", 0, 0, 0.5]], "relaxed_in": "r²SCAN", "starting_structure": "a calculated one from the Alexandria database"}, "values": {"unscreened_plasma_energy_of_free_electrons_eV": 4.96, "least_unscreened_plasma_energy_over_polarisations_eV": 2.63, "polarisation_of_plasmon_and_onset": "along c", "lowest_plasmon_eV": 13.67, "interband_onset_eV": null, "reflectance_percent": {"450 nm": 44, "550 nm": 48, "633 nm": 55, "650 nm": 55}, "permittivity_at_633_nm": {"ε1": 0.58, "ε2": 18}, "interband_ε2": {"0.5 eV": 26, "0.75 eV": 21, "1 eV": 20, "1.25 eV": 24, "1.5 eV": 21, "2 eV": 17, "3 eV": 13, "5 eV": 12}, "colour_CIELAB": {"L*": 76, "a*": 3, "b*": 6, "C*": 7}, "sunlight_absorbed_by_an_opaque_piece_percent": 43, "daylight_through_a_10_nm_film_percent": 29, "width_of_hyperbolic_range_eV": 0.0, "absorption_of_a_small_sphere_in_water_um2_per_um3": {"400 to 700 nm": 17, "700 to 1350 nm": 4.7}, "mean_interband_ε2_from_800_to_2500_nm": 22}, "ground_state": {"method": "r²SCAN", "program": "dft", "energy_above_hull_meV_per_atom": 30, "magnetic_order": "none"}, "notes_on_the_results": {"notes": ["The free electrons' plasma energy is 4.96 eV (2.6 across c and 7.7 along c). The plasmon is given for light polarised along c, where the crystal conducts best. That polarisation's ε₁ first rises through zero at 2.44 eV, but with an ε₂ of 8.4 that is too damped to count as a plasmon. The lowest zero that is sharp, or has little loss, is the plasmon at 13.67 eV.", "Up to 8 eV, the mean ε₂ of the transitions between bands has local peaks of 24 at 1.3 eV and 13 at 4.8 eV. For light polarised along c, the ε₂ of the transitions between bands is already over 1 at 0.3 eV, the lowest energy that is looked at, so no onset is given. A clear window, in which it stays under 1 just above the plasmon, is looked for only where the plasmon lies under 5 eV.", "At 633 nm, by axis, ε is 4.2 + 22i across c and −6.8 + 10i along c. Depending on the polarisation, it reflects 53% across c and 60% along c, a contrast of 7 points.", "The absorption of a small sphere of it in water has no strong, clear peak between 0.5 and 5 eV, but rises to 43 μm² per μm³ by 5 eV. The sphere's plasmon needs ε₁ near −3.5 and a small ε₂.", "From 0.46 eV to 2.43 eV, ε₁ is negative for one polarisation and positive for another, and that is the widest of several such stretches. But to count as hyperbolic it has to be larger in size than ε₂ in both, and no such range is 0.05 eV wide. Within that stretch it comes nearest at 1.06 eV, where ε is 16 + 27i across c and −36 + 13i along c."]}, "run_times": {"this_property": ["r²SCAN single point with independent-particle optics (4 atoms, 1,024 k-points, 66 bands, k·p interpolation between the k-points): 53 s on 4 vCPUs (AMD EPYC)."]}}